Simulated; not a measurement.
{"formula": "BaSrAuBi", "space_group": "F-43m", "property": "refractive index and optical absorption", "method": {"name": "r²SCAN+rVV10 by independent particles, moved to HSE06's gap, without excitons, local fields, phonons or spin–orbit coupling", "program": "dft", "known_error": "In our tests on 54 crystals with direct gaps over 1.2 eV, it missed the refractive index measured below the gap by 3% on average, while Abbe numbers were about a quarter too high, and absorption near the edge was often only half the measured."}, "notes": ["The onsets share the error of HSE06's gap. In our tests on 56 compounds of Tl, Pb or Bi, HSE06 without spin–orbit coupling missed the measured gap by 0.5 eV on average, and was usually too wide.", "Coordinates of k are in the reciprocal axes of the conventional cell.", "The remaining notes are on the crystal's structure and ground state.", "Without spin–orbit coupling, the gap in r²SCAN+rVV10 of a compound of Pb, Bi or Po can be far wider than the real one, as it is in PbTe and Bi₂Te₃.", "With spin–orbit coupling a gap in r²SCAN+rVV10 is usually too narrow, so it needn't be nearer the real one than the gap without."], "caution": "Some of these results are doubtful; see the notes after them.", "structure": {"cell": {"a": 8.105}, "sites": [["Ba", "4a", 0, 0, 0], ["Sr", "4b", 0.5, 0.5, 0.5], ["Au", "4c", 0.25, 0.25, 0.25], ["Bi", "4d", 0.75, 0.75, 0.75]], "relaxed_in": "r²SCAN+rVV10", "starting_structure": "a calculated one from the Alexandria database"}, "values": {"refractive_index_at_long_wavelengths": 4.34, "electronic_permittivity": 18.9, "refractive_index_at_589_nm": 3.48, "abbe_number": null, "onset_of_direct_absorption_at_1_per_μm_eV": 1.16, "onset_above_band_gap_eV": 0.46, "onset_of_direct_absorption_at_10_per_μm_eV": 1.18, "direct_absorption_at_589_nm_per_μm": 33, "efficiency_of_an_ideal_solar_cell_0.5_μm_thick_by_direct_absorption_percent": 16.1}, "ground_state": {"method": "r²SCAN+rVV10", "program": "dft", "energy_above_hull_meV_per_atom": 44, "magnetic_order": "none"}, "notes_on_the_results": {"notes": ["Every transition is moved up by 0.10 eV, which makes the least direct gap 1.16 eV, as in HSE06. The band gap in HSE06 is 0.70 eV, and without phonons nothing is absorbed between the two.", "The transition across r²SCAN+rVV10's least direct gap, at a point near k = (0.43, 0.02, 0.02), is allowed: its Kane energy 2|p|²/m is 6.21 eV, as a mean over polarisations.", "Up to 8 eV, the mean ε₂, smoothed, has peaks of 38 at 1.4 eV, 20 at 2.4 eV and 9.4 at 5.7 eV.", "Light of 589 nm lies above the direct gap, so the index there is the real part of a complex one, which we haven't tested and which can change fast with the wavelength. The index rises by 0.0931 from 656 to 486 nm, for an Abbe number of 27.0, which doesn't count, since the crystal absorbs at or near those wavelengths.", "Sunlight (AM1.5G) offers 60.5 mA/cm² above the band gap of 0.70 eV, of which a film 500 nm thick on a mirror, with no reflection at its front, absorbs 41.9 by direct transitions. With only the radiative loss of a perfect absorber with that gap, a film's efficiency would be 16.1%. With so indirect a gap a real film also absorbs with a phonon's help, as silicon does, and could be far more efficient.", "Spin–orbit coupling, which is left out, narrows the least direct gap by 0.38 eV, and may move the onsets by as much. A solar cell's efficiency could be far from this one."]}, "run_times": {"this_property": ["HSE06 single point with band energies (4 atoms, 5×5×5 k-mesh, bands at 5 k-points): 20 s on 16 vCPUs (AMD EPYC).", "r²SCAN+rVV10 single point with independent-particle optics, 2 runs (4 atoms, 6×6×6 k-mesh): 11 s (1 k-point for the optics, 18 empty bands) and 1.9 min (34 empty bands) on 4 vCPUs (AMD EPYC).", "Together these used 14 vCPU-minutes."]}}